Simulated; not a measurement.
{"formula": "Sr2AlHO3", "space_group": "I4mm", "property": "refractive index and optical absorption", "method": {"name": "r²SCAN by independent particles, moved to HSE06's gap, without excitons, local fields, phonons or spin–orbit coupling", "program": "dft", "known_error": "In our tests on 54 crystals with direct gaps over 1.2 eV, it missed the refractive index measured below the gap by 3% on average, while Abbe numbers were about a quarter too high, and absorption near the edge was often only half the measured."}, "notes": ["Coordinates of k are in the reciprocal axes of the conventional cell.", "The remaining notes are on the crystal's structure and ground state.", "The gap in r²SCAN is typically 20 to 30% too narrow, by our tests."], "values": {"refractive_index_at_long_wavelengths": 1.83, "electronic_permittivity": 3.34, "refractive_index_at_589_nm": 1.85, "refractive_index_at_589_nm_by_polarisation": {"across c": 1.84, "along c": 1.88}, "birefringence_at_long_wavelengths": 0.032, "birefringence_at_589_nm": 0.034, "abbe_number": 43, "onset_of_direct_absorption_at_1_per_μm_eV": 5.94, "onset_above_band_gap_eV": 0.7, "onset_of_direct_absorption_at_10_per_μm_eV": 6.28, "direct_absorption_at_589_nm_per_μm": 0, "efficiency_of_an_ideal_solar_cell_0.5_μm_thick_by_direct_absorption_percent": 0.0}, "structure": {"cell": {"a": 3.754, "c": 12.841}, "sites": [["Sr", "2a", 0, 0, 0], ["Sr", "2a", 0, 0, 0.2744], ["Al", "2a", 0, 0, 0.621], ["O", "2a", 0, 0, 0.4766], ["O", "4b", 0, 0.5, 0.1426], ["H", "2a", 0, 0, 0.8062]], "relaxed_in": "r²SCAN", "starting_structure": "a calculated one, made by putting other elements into a structure from the Materials Project or the Crystallography Open Database and relaxing it with the learned potential PET-OMat"}, "ground_state": {"method": "r²SCAN", "program": "dft", "energy_above_hull_meV_per_atom": 20, "magnetic_order": "none"}, "notes_on_the_results": {"notes": ["Every transition is moved up by 1.03 eV, which makes the least direct gap 5.94 eV, as in HSE06. The band gap in HSE06 is 5.25 eV, and without phonons nothing is absorbed between the two.", "The transition across r²SCAN's least direct gap, at the zone-boundary point k = (0.5, 0.5, 0), is weak: its Kane energy 2|p|²/m is 0.66 eV, as a mean over polarisations (1.0 across c and 0.00 along c). The first transition at that point whose mean Kane energy is 1 eV or more lies 1.97 eV higher.", "Some polarisation reaches 1 per μm at 5.94 eV, and at 6.08 eV all of them do, a spread of 0.14 eV. By axis, it is first reached at 5.94 eV across c and 6.08 eV along c.", "Up to 13 eV, the mean ε₂, smoothed by 0.1 eV, has peaks of 4.8 at 7.4 eV, 3.3 at 8.4 eV, 4.3 at 9.8 eV and 3.8 at 11.5 eV.", "The onsets share the error of HSE06's gap. In our tests on crystals other than halides to which it gave 4 to 6 eV, HSE06 missed 14 measured band gaps by 0.4 eV on average, nearly always too narrow, and 28 edges of absorption by as much, either way."]}, "run_times": {"this_property": ["HSE06 single point with band energies (7 atoms, 75 k-points, bands at 5 k-points): 7 s on 16 vCPUs (AMD EPYC).", "r²SCAN single point with independent-particle optics (7 atoms, 243 k-points, 52 bands, k·p interpolation between the k-points): 26 s on 4 vCPUs (Intel Xeon).", "r²SCAN single point with independent-particle optics (7 atoms, 243 k-points, 1 k-point for the optics, 24 empty bands): 10 s on 4 vCPUs (Intel Xeon).", "Together these used 4.3 vCPU-minutes."]}}